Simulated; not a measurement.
{"formula": "Hf4CuGa", "space_group": "P4/mcc", "property": "Bader charges", "method": {"name": "r²SCAN, with Bader's analysis of the density", "program": "our DFT code", "known_error": "In our tests on over 100 crystals, our DFT code's and VASP's mean charges of an element differed by 0.01 e in the median, and by about 0.3 e at most, in perchlorates, where our DFT code's match a calculation with all the electrons."}, "notes": ["A Bader charge is not an oxidation state: in a salt it's usually smaller, and in an alloy it also counts how the atoms share the space.", "Our own script averages the atoms' charges, and gives any maximum of the density on a bond between two like atoms of a non-metal or metalloid to those atoms.", "Electrons between the atoms, as in an electride, count as an atom's unless the density has a maximum there.", "The values leave out spin–orbit coupling."], "structure": {"cell": {"a": 6.595, "c": 5.261}, "sites": [["Hf", "8m", 0.1529, 0.3392, 0], ["Cu", "2a", 0, 0, 0.25], ["Ga", "2c", 0.5, 0.5, 0.25]], "relaxed_in": "r²SCAN", "starting_structure": "a calculated one from the Alexandria database"}, "values": {"mean_charges_e": {"Hf": 0.76, "Cu": -1.49, "Ga": -1.53}, "mean_basin_volumes_Å3": {"Hf": 18.7, "Cu": 18.7, "Ga": 20.8}}, "ground_state": {"method": "r²SCAN", "program": "our DFT code", "energy_above_hull_meV_per_atom": 45, "magnetic_order": "none"}, "run_times": {"this_property": ["Our DFT code, r²SCAN single point with Bader charges (12 atoms, 384 k-points): 2.0 min on 4 vCPUs (Intel Xeon)."]}}